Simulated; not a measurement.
{"formula": "CaAu2F12", "space_group": "P-4m2", "property": "barrier to an ion's migration", "of": {"ion": "F", "charge": -1, "mechanism": "interstitial", "path": "the easiest"}, "method": {"name": "a search for hops in the learned potential PET-MAD, which gave no path to be calculated in r²SCAN+rVV10", "program": "UPET 0.3.1 and ASE 3.30", "known_error": "For insulators' own interstitials we have compared only four barriers with measurements, and plain r²SCAN was 0.2 to 0.4 eV too low for F in three fluorites, and 0.06 for Ag in AgBr."}, "notes": ["Within one search, any second potential only recalculates the energies, with no atom moved, and its figures aren't given here.", "The values leave out spin–orbit coupling.", "The remaining notes are on the crystal's structure and ground state.", "A real form can lie above another if it is made at high pressure or temperature. DFT can also misrank two forms, as r²SCAN puts rutile above anatase, and hcp Co above bcc.", "In our tests on compounds of Rh, Ir, Pd, Pt or Au with oxygen or a halogen, the gap in r²SCAN+rVV10 was typically 30 to 50% narrower than HSE06's, which may itself be too wide."], "values": {"barrier_eV": null}, "structure": {"cell": {"a": 6.015, "c": 6.465}, "sites": [["Ca", "1a", 0, 0, 0], ["Au", "2g", 0, 0.5, 0.2391], ["F", "2g", 0, 0.5, 0.5316], ["F", "2g", 0, 0.5, 0.9435], ["F", "8l", 0.2066, 0.2579, 0.2282]], "relaxed_in": "r²SCAN+rVV10", "starting_structure": "a calculated one from the Materials Project"}, "ground_state": {"method": "r²SCAN+rVV10", "program": "dft", "energy_above_hull_meV_per_atom": 34, "magnetic_order": "none"}, "notes_on_the_results": {"notes": ["No barrier is given, since the perfect crystal is unstable in the learned potential PET-MAD: relaxed from small random shifts, its atoms end up to 2.1 Å from their sites, and its energy falls by 20 meV per atom, which is too far for the search to follow hops between those sites. That rests on structures that the potential relaxed and DFT didn't.", "The remaining notes are on the crystal's structure and ground state.", "The crystal lies 34 meV per atom above another structure of this formula, one built by analogy in space group C2."]}, "run_times": {"this_property": ["The learned potential PET-MAD, relaxations and nudged elastic bands for an interstitial's hops, unfinished (61 atoms): 77 s on 16 vCPUs (AMD EPYC)."]}}